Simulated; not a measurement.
{"material": "amorphous Ho₀.₈Sn₀.₂O₁.₆ on 4H-SiC", "family": "amorphous insulators on GaN and silicon carbide", "design": {"channel": "4H-SiC", "host": "Ho", "guest": "Sn", "share": 0.2, "nitrogen": 0}, "what": "one periodic stack of amorphous Ho₀.₈Sn₀.₂O₁.₆ and 4H-SiC(0001), with two interfaces", "formula": "Ho28Sn7C120H24O68Si120", "method": "Quenched from the melt with the learned potential PET-MAD, and partly relaxed in r²SCAN (our DFT code) with the channel's inner planes held. The barriers use this stack's line-up, HSE06 edges for the channel, and dielectric-dependent PBE0 edges for the vibrating glass. The channel is two mirrored halves, whose backs are capped with hydrogen and face each other across a gap.", "check_against_measurements": {"summary": "Barriers for holes were compared with 18 photoemission values from three groups, mostly of simple oxides on GaN. A change of insulator within one group's values was 0.63 eV off, against 1.03 eV for predicting no change, but among the metal oxides alone it was hardly better than predicting no change. Barriers for electrons failed the same check (1.6 eV off, no better than no change), and oxynitrides, the interface's own dipole and the other properties are unchecked.", "properties": {"barrier for holes": {"bar": "missed, with an error in a change of 0.63 eV, where 0.5 was allowed and predicting no change gives 1.03", "least_change_taken_as_resolved": "0.65 eV"}}, "failed": {"barrier for electrons": "an error in a change of 1.63 eV, against a bar of 0.50 and 1.60 for predicting no change"}}, "known_limit": "Against 12 measured cases on GaN and SiC, ten of this method's conduction edges were within about 0.8 eV, as often high as low. MgO's was about 3 eV too low, and that of an oxide of Al and Ti 1.5 eV too high. So a change in the barrier for electrons between insulators was no better than predicting none. Where our DFT code holds a lanthanide's 4f shell in the core, it uses pslibrary's PAW files with an added f projector. That projector was set by agreement with VASP, so a repeat in VASP isn't wholly independent.", "caveats": ["The learned potential treated Ho as Y. DFT has Ho with its 4f shell in the core, so the edges leave out any 4f levels.", "By our own rule, a cell is partly crystallised if its cations' strongest Bragg peak is over half a perfect crystal's. Glassy ones have 0.15 to 0.4 of it, and some lie between.", "The hybrid's gaps of these glasses can miss those of real films by about 2 eV either way. Silica's is 9.9 eV against a measured 8.9 (Afanas'ev and Stesmans, 2000), and MgO's barriers on GaN are 2.3 eV for holes and 0.1 for electrons, against a measured 1.2 and 2.8 (Supardan and colleagues, 2019)."], "quench_ps": 13.8, "partly_crystallised": false, "strongest_bragg_peak_of_the_cations": 0.446, "barriers_ev": {"electrons": null, "holes": null}, "r2scan_gap_at_one_k_point_ev": 0.003, "largest_force_left_ev_angstrom": 0.229, "structure_from_learned_potential": {"lattice_angstrom": [[9.228, 5.328, 0.0], [-9.228, 5.328, 0.0], [0.0, 0.0, 45.01]], "sites_fractional": [["Si", 0.0011, 0.5038, 0.61], ["Si", 0.1668, 0.8353, 0.6109], ["Si", 0.9987, 0.0018, 0.6109], ["Si", 0.1687, 0.3395, 0.6107], ["Si", 0.3381, 0.6712, 0.6084], ["Si", 0.3331, 0.1682, 0.6106], ["Si", 0.4991, 0.5033, 0.6083], ["Si", 0.6678, 0.835, 0.6094], ["Si", 0.4996, 0.9993, 0.6092], ["Si", 0.6645, 0.3358, 0.6089], ["Si", 0.8278, 0.6664, 0.6089], ["Si", 0.8331, 0.1692, 0.6101], ["C", 0.1671, 0.6695, 0.5952], ["C", 0.3325, 0.0007, 0.5953], ["C", 0.166, 0.1691, 0.5961], ["C", 0.3329, 0.5017, 0.5943], ["C", 0.5029, 0.8367, 0.5939], ["C", 0.4988, 0.3347, 0.5947], ["C", 0.6658, 0.6685, 0.5938], ["C", 0.8348, 0.0036, 0.5952], ["C", 0.6663, 0.1691, 0.5953], ["C", 0.8331, 0.5017, 0.595], ["C", 0.9985, 0.834, 0.596], ["C", 0.0, 0.3361, 0.5956], ["Si", 0.1665, 0.6673, 0.5536], ["Si", 0.3329, 0.9998, 0.5537], ["Si", 0.1663, 0.1671, 0.554], ["Si", 0.3329, 0.4999, 0.5531], ["Si", 0.5006, 0.834, 0.553], ["Si", 0.4995, 0.3331, 0.5532], ["Si", 0.6665, 0.6671, 0.5528], ["Si", 0.8339, 0.0009, 0.5536], ["Si", 0.6666, 0.167, 0.5534], ["Si", 0.8334, 0.5003, 0.5533], ["Si", 0.9999, 0.8336, 0.5538], ["Si", 0.0001, 0.3337, 0.5537], ["C", 0.1667, 0.5, 0.539], ["C", 0.3333, 0.8333, 0.539], ["C", 0.1667, 1.0, 0.539], ["C", 0.3333, 0.3333, 0.539], ["C", 0.5, 0.6667, 0.539], ["C", 0.5, 0.1667, 0.539], ["C", 0.6667, 0.5, 0.539], ["C", 0.8333, 0.8333, 0.539], ["C", 0.6667, 1.0, 0.539], ["C", 0.8333, 0.3333, 0.539], ["C", 0.0, 0.6667, 0.539], ["C", 0.0, 0.1667, 0.539], ["Si", 0.1667, 0.5, 0.497], ["Si", 0.3333, 0.8333, 0.497], ["Si", 0.1667, 1.0, 0.497], ["Si", 0.3333, 0.3333, 0.497], ["Si", 0.5, 0.6667, 0.497], ["Si", 0.5, 0.1667, 0.497], ["Si", 0.6667, 0.5, 0.497], ["Si", 0.8333, 0.8333, 0.497], ["Si", 0.6667, 1.0, 0.497], ["Si", 0.8333, 0.3333, 0.497], ["Si", 0.0, 0.6667, 0.497], ["Si", 0.0, 0.1667, 0.497], ["C", 0.1667, 0.6667, 0.483], ["C", 0.3333, 0.0, 0.483], ["C", 0.1667, 0.1667, 0.483], ["C", 0.3333, 0.5, 0.483], ["C", 0.5, 0.8333, 0.483], ["C", 0.5, 0.3333, 0.483], ["C", 0.6667, 0.6667, 0.483], ["C", 0.8333, 0.0, 0.483], ["C", 0.6667, 0.1667, 0.483], ["C", 0.8333, 0.5, 0.483], ["C", 0.0, 0.8333, 0.483], ["C", 0.0, 0.3333, 0.483], ["Si", 0.1667, 0.6667, 0.441], ["Si", 0.3333, 0.0, 0.441], ["Si", 0.1667, 0.1667, 0.441], ["Si", 0.3333, 0.5, 0.441], ["Si", 0.5, 0.8333, 0.441], ["Si", 0.5, 0.3333, 0.441], ["Si", 0.6667, 0.6667, 0.441], ["Si", 0.8333, 0.0, 0.441], ["Si", 0.6667, 0.1667, 0.441], ["Si", 0.8333, 0.5, 0.441], ["Si", 0.0, 0.8333, 0.441], ["Si", 0.0, 0.3333, 0.441], ["C", 1.0, 0.5, 0.4272], ["C", 0.1667, 0.8333, 0.4272], ["C", 0.0, 0.0, 0.4272], ["C", 0.1667, 0.3333, 0.4272], ["C", 0.3333, 0.6667, 0.4272], ["C", 0.3333, 0.1667, 0.4272], ["C", 0.5, 0.5, 0.4272], ["C", 0.6667, 0.8333, 0.4272], ["C", 0.5, 1.0, 0.4272], ["C", 0.6667, 0.3333, 0.4272], ["C", 0.8333, 0.6667, 0.4272], ["C", 0.8333, 0.1667, 0.4272], ["Si", 1.0, 0.5, 0.3851], ["Si", 0.1667, 0.8333, 0.3851], ["Si", 0.0, 0.0, 0.3851], ["Si", 0.1667, 0.3333, 0.3851], ["Si", 0.3333, 0.6667, 0.3851], ["Si", 0.3333, 0.1667, 0.3851], ["Si", 0.5, 0.5, 0.3851], ["Si", 0.6667, 0.8333, 0.3851], ["Si", 0.5, 1.0, 0.3851], ["Si", 0.6667, 0.3333, 0.3851], ["Si", 0.8333, 0.6667, 0.3851], ["Si", 0.8333, 0.1667, 0.3851], ["C", 0.1667, 0.6667, 0.3711], ["C", 0.3333, 0.0, 0.3711], ["C", 0.1667, 0.1667, 0.3711], ["C", 0.3333, 0.5, 0.3711], ["C", 0.5, 0.8333, 0.3711], ["C", 0.5, 0.3333, 0.3711], ["C", 0.6667, 0.6667, 0.3711], ["C", 0.8333, 0.0, 0.3711], ["C", 0.6667, 0.1667, 0.3711], ["C", 0.8333, 0.5, 0.3711], ["C", 0.0, 0.8333, 0.3711], ["C", 0.0, 0.3333, 0.3711], ["H", 0.1667, 0.6667, 0.3473], ["H", 0.3333, 0.0, 0.3473], ["H", 0.1667, 0.1667, 0.3473], ["H", 0.3333, 0.5, 0.3473], ["H", 0.5, 0.8333, 0.3473], ["H", 0.5, 0.3333, 0.3473], ["H", 0.6667, 0.6667, 0.3473], ["H", 0.8333, 0.0, 0.3473], ["H", 0.6667, 0.1667, 0.3473], ["H", 0.8333, 0.5, 0.3473], ["H", 0.0, 0.8333, 0.3473], ["H", 0.0, 0.3333, 0.3473], ["Si", 0.0014, 0.5016, 0.9977], ["Si", 0.1709, 0.836, 0.9997], ["Si", 0.0002, 0.0022, 0.0013], ["Si", 0.1695, 0.3348, 0.9992], ["Si", 0.3394, 0.6716, 0.9992], ["Si", 0.3357, 0.1695, 0.999], ["Si", 0.504, 0.5016, 0.999], ["Si", 0.6651, 0.8336, 0.9982], ["Si", 0.5021, 0.0042, 0.0004], ["Si", 0.6668, 0.3368, 0.9998], ["Si", 0.8381, 0.6721, 0.9994], ["Si", 0.8334, 0.1704, 0.9981], ["C", 0.1685, 0.6679, 0.0133], ["C", 0.3338, 0.0022, 0.0143], ["C", 0.1673, 0.1684, 0.0143], ["C", 0.336, 0.5018, 0.0135], ["C", 0.5028, 0.8362, 0.0145], ["C", 0.5005, 0.3352, 0.0145], ["C", 0.6695, 0.6693, 0.0136], ["C", 0.8322, 0.0021, 0.0133], ["C", 0.67, 0.1709, 0.0143], ["C", 0.8371, 0.5045, 0.0135], ["C", 0.0038, 0.8367, 0.0143], ["C", 0.0017, 0.3353, 0.0131], ["Si", 0.1668, 0.6666, 0.0552], ["Si", 0.3332, 0.0004, 0.0556], ["Si", 0.167, 0.1672, 0.0557], ["Si", 0.3338, 0.5002, 0.0553], ["Si", 0.5007, 0.8336, 0.0556], ["Si", 0.5, 0.3336, 0.0556], ["Si", 0.6669, 0.667, 0.0553], ["Si", 0.8325, 0.0005, 0.0553], ["Si", 0.6677, 0.1675, 0.0555], ["Si", 0.8342, 0.5008, 0.0552], ["Si", 0.0008, 0.8337, 0.0559], ["Si", 0.0, 0.3337, 0.055], ["C", 0.1667, 0.5, 0.0698], ["C", 0.3333, 0.8333, 0.0698], ["C", 0.1667, 1.0, 0.0698], ["C", 0.3333, 0.3333, 0.0698], ["C", 0.5, 0.6667, 0.0698], ["C", 0.5, 0.1667, 0.0698], ["C", 0.6667, 0.5, 0.0698], ["C", 0.8333, 0.8333, 0.0698], ["C", 0.6667, 1.0, 0.0698], ["C", 0.8333, 0.3333, 0.0698], ["C", 0.0, 0.6667, 0.0698], ["C", 0.0, 0.1667, 0.0698], ["Si", 0.1667, 0.5, 0.1119], ["Si", 0.3333, 0.8333, 0.1119], ["Si", 0.1667, 1.0, 0.1119], ["Si", 0.3333, 0.3333, 0.1119], ["Si", 0.5, 0.6667, 0.1119], ["Si", 0.5, 0.1667, 0.1119], ["Si", 0.6667, 0.5, 0.1119], ["Si", 0.8333, 0.8333, 0.1119], ["Si", 0.6667, 1.0, 0.1119], ["Si", 0.8333, 0.3333, 0.1119], ["Si", 0.0, 0.6667, 0.1119], ["Si", 0.0, 0.1667, 0.1119], ["C", 0.1667, 0.6667, 0.1259], ["C", 0.3333, 0.0, 0.1259], ["C", 0.1667, 0.1667, 0.1259], ["C", 0.3333, 0.5, 0.1259], ["C", 0.5, 0.8333, 0.1259], ["C", 0.5, 0.3333, 0.1259], ["C", 0.6667, 0.6667, 0.1259], ["C", 0.8333, 0.0, 0.1259], ["C", 0.6667, 0.1667, 0.1259], ["C", 0.8333, 0.5, 0.1259], ["C", 0.0, 0.8333, 0.1259], ["C", 0.0, 0.3333, 0.1259], ["Si", 0.1667, 0.6667, 0.1678], ["Si", 0.3333, 0.0, 0.1678], ["Si", 0.1667, 0.1667, 0.1678], ["Si", 0.3333, 0.5, 0.1678], ["Si", 0.5, 0.8333, 0.1678], ["Si", 0.5, 0.3333, 0.1678], ["Si", 0.6667, 0.6667, 0.1678], ["Si", 0.8333, 0.0, 0.1678], ["Si", 0.6667, 0.1667, 0.1678], ["Si", 0.8333, 0.5, 0.1678], ["Si", 0.0, 0.8333, 0.1678], ["Si", 0.0, 0.3333, 0.1678], ["C", 1.0, 0.5, 0.1817], ["C", 0.1667, 0.8333, 0.1817], ["C", 0.0, 0.0, 0.1817], ["C", 0.1667, 0.3333, 0.1817], ["C", 0.3333, 0.6667, 0.1817], ["C", 0.3333, 0.1667, 0.1817], ["C", 0.5, 0.5, 0.1817], ["C", 0.6667, 0.8333, 0.1817], ["C", 0.5, 1.0, 0.1817], ["C", 0.6667, 0.3333, 0.1817], ["C", 0.8333, 0.6667, 0.1817], ["C", 0.8333, 0.1667, 0.1817], ["Si", 1.0, 0.5, 0.2238], ["Si", 0.1667, 0.8333, 0.2238], ["Si", 0.0, 0.0, 0.2238], ["Si", 0.1667, 0.3333, 0.2238], ["Si", 0.3333, 0.6667, 0.2238], ["Si", 0.3333, 0.1667, 0.2238], ["Si", 0.5, 0.5, 0.2238], ["Si", 0.6667, 0.8333, 0.2238], ["Si", 0.5, 1.0, 0.2238], ["Si", 0.6667, 0.3333, 0.2238], ["Si", 0.8333, 0.6667, 0.2238], ["Si", 0.8333, 0.1667, 0.2238], ["C", 0.1667, 0.6667, 0.2378], ["C", 0.3333, 0.0, 0.2378], ["C", 0.1667, 0.1667, 0.2378], ["C", 0.3333, 0.5, 0.2378], ["C", 0.5, 0.8333, 0.2378], ["C", 0.5, 0.3333, 0.2378], ["C", 0.6667, 0.6667, 0.2378], ["C", 0.8333, 0.0, 0.2378], ["C", 0.6667, 0.1667, 0.2378], ["C", 0.8333, 0.5, 0.2378], ["C", 0.0, 0.8333, 0.2378], ["C", 0.0, 0.3333, 0.2378], ["H", 0.1667, 0.6667, 0.2615], ["H", 0.3333, 0.0, 0.2615], ["H", 0.1667, 0.1667, 0.2615], ["H", 0.3333, 0.5, 0.2615], ["H", 0.5, 0.8333, 0.2615], ["H", 0.5, 0.3333, 0.2615], ["H", 0.6667, 0.6667, 0.2615], ["H", 0.8333, 0.0, 0.2615], ["H", 0.6667, 0.1667, 0.2615], ["H", 0.8333, 0.5, 0.2615], ["H", 0.0, 0.8333, 0.2615], ["H", 0.0, 0.3333, 0.2615], ["O", 0.475, 0.5508, 0.9067], ["Ho", 0.1947, 0.5761, 0.6766], ["O", 0.1697, 0.2462, 0.7289], ["O", 0.6635, 0.6078, 0.8496], ["O", 0.1703, 0.3511, 0.6465], ["O", 0.0627, 0.3095, 0.7918], ["Ho", 0.3987, 0.4095, 0.7434], ["Ho", 0.9667, 0.251, 0.7429], ["O", 0.9494, 0.0066, 0.8502], ["O", 0.9988, 0.5014, 0.8963], ["O", 0.5011, 0.5076, 0.6439], ["O", 0.3205, 0.5809, 0.7508], ["O", 0.3474, 0.6759, 0.6435], ["O", 0.0668, 0.553, 0.8101], ["O", 0.6052, 0.1524, 0.6998], ["O", 0.3354, 0.7769, 0.9052], ["O", 0.8116, 0.6593, 0.6451], ["Ho", 0.9938, 0.158, 0.931], ["O", 0.8854, 0.1935, 0.8921], ["Ho", 0.6147, 0.2318, 0.7478], ["O", 0.1724, 0.3301, 0.9628], ["Ho", 0.8593, 0.3518, 0.8053], ["O", 0.9121, 0.7591, 0.9062], ["O", 0.3366, 0.1654, 0.6461], ["O", 0.6923, 0.4446, 0.9018], ["O", 0.342, 0.8008, 0.8075], ["O", 0.6582, 0.8265, 0.9622], ["Ho", 0.14, 0.021, 0.7452], ["O", 0.376, 0.0509, 0.8505], ["O", 0.8532, 0.696, 0.9634], ["O", 0.1644, 0.8386, 0.6471], ["Sn", 0.4601, 0.5127, 0.8636], ["Ho", 0.6856, 0.6762, 0.9289], ["O", 0.3318, 0.1773, 0.9637], ["O", 0.0291, 0.3787, 0.7001], ["Sn", 0.994, 0.1101, 0.809], ["O", 0.9573, 0.0328, 0.768], ["Ho", 0.8281, 0.3345, 0.6787], ["O", 0.9959, 0.9976, 0.6471], ["O", 0.135, 0.0586, 0.9127], ["O", 0.5601, 0.8181, 0.7133], ["Ho", 0.264, 0.5487, 0.8001], ["Ho", 0.5405, 0.917, 0.9289], ["O", 0.8687, 0.075, 0.7053], ["Ho", 0.6543, 0.6161, 0.7999], ["Ho", 0.0925, 0.1852, 0.6819], ["O", 0.168, 0.366, 0.9076], ["Ho", 0.577, 0.2398, 0.871], ["O", 0.1031, 0.7935, 0.8543], ["O", 0.1614, 0.0152, 0.697], ["O", 0.4128, 0.4352, 0.8005], ["O", 0.2721, 0.782, 0.7006], ["Ho", 0.1609, 0.0153, 0.8639], ["O", 0.3474, 0.6791, 0.9637], ["O", 0.6691, 0.3464, 0.9647], ["Ho", 0.9761, 0.8169, 0.6776], ["O", 0.4851, 0.4014, 0.7014], ["Sn", 0.3864, 0.7966, 0.7385], ["O", 0.6129, 0.1343, 0.9069], ["O", 0.9945, 0.9989, 0.9647], ["Sn", 0.7751, 0.0116, 0.8673], ["Sn", 0.0513, 0.3735, 0.8696], ["O", 0.6413, 0.8034, 0.7857], ["O", 0.675, 0.8388, 0.6446], ["O", 0.7789, 0.3812, 0.8473], ["O", 0.3912, 0.3002, 0.8632], ["O", 0.6679, 0.3474, 0.6454], ["O", 0.8157, 0.1213, 0.8236], ["Ho", 0.1065, 0.769, 0.8036], ["O", 0.0017, 0.4972, 0.9615], ["O", 0.5028, 0.0105, 0.9655], ["O", 0.636, 0.4897, 0.7581], ["O", 0.1684, 0.8324, 0.9629], ["O", 0.8807, 0.8035, 0.7219], ["Ho", 0.8736, 0.6123, 0.746], ["O", 0.593, 0.1986, 0.7981], ["Ho", 0.3567, 0.0199, 0.6773], ["Sn", 0.0412, 0.8727, 0.9384], ["O", 0.1049, 0.8061, 0.7568], ["O", 0.162, 0.0669, 0.8122], ["O", 0.8706, 0.6516, 0.7963], ["O", 0.5012, 0.9963, 0.6451], ["O", 0.7292, 0.8987, 0.9054], ["Ho", 0.3409, 0.8166, 0.8578], ["O", 0.8268, 0.172, 0.6463], ["O", 0.0011, 0.5059, 0.6462], ["O", 0.3415, 0.5926, 0.8485], ["O", 0.3742, 0.1848, 0.7587], ["Ho", 0.3523, 0.337, 0.932], ["O", 0.8393, 0.1764, 0.9616], ["O", 0.5103, 0.5035, 0.963], ["O", 0.8111, 0.5277, 0.696], ["Ho", 0.587, 0.9712, 0.8004], ["Ho", 0.6596, 0.9747, 0.6772], ["Ho", 0.8693, 0.5929, 0.8699], ["O", 0.7231, 0.091, 0.7595], ["Ho", 0.7889, 0.3378, 0.929], ["O", 0.5782, 0.9345, 0.8516], ["Sn", 0.6347, 0.4899, 0.6715], ["Ho", 0.7514, 0.8957, 0.742], ["O", 0.8531, 0.3885, 0.7543], ["Ho", 0.1916, 0.576, 0.9289], ["Ho", 0.3979, 0.2188, 0.8077]]}, "structure_after_r2scan": {"lattice_angstrom": [[9.228, 5.328, 0.0], [-9.228, 5.328, 0.0], [0.0, 0.0, 45.01]], "sites_fractional": [["Si", 0.9995, 0.4999, 0.6102], ["Si", 0.1667, 0.8329, 0.6104], ["Si", 0.997, 0.9961, 0.611], ["Si", 0.1667, 0.334, 0.6108], ["Si", 0.3362, 0.6682, 0.6089], ["Si", 0.3333, 0.1669, 0.6104], ["Si", 0.4977, 0.5008, 0.6081], ["Si", 0.6654, 0.8324, 0.6107], ["Si", 0.4991, 0.997, 0.6094], ["Si", 0.6637, 0.333, 0.6087], ["Si", 0.8268, 0.6641, 0.6086], ["Si", 0.8306, 0.1641, 0.6109], ["C", 0.1649, 0.6656, 0.5955], ["C", 0.3318, 0.9982, 0.5954], ["C", 0.1638, 0.1642, 0.5964], ["C", 0.33, 0.4975, 0.5946], ["C", 0.5002, 0.8329, 0.5944], ["C", 0.4976, 0.332, 0.5947], ["C", 0.6637, 0.6665, 0.5943], ["C", 0.8321, 0.9988, 0.5959], ["C", 0.6648, 0.1656, 0.5957], ["C", 0.8318, 0.4987, 0.5952], ["C", 0.9973, 0.8301, 0.5959], ["C", 0.9973, 0.3311, 0.5961], ["Si", 0.1667, 0.667, 0.5536], ["Si", 0.3334, 0.9999, 0.5535], ["Si", 0.1664, 0.1667, 0.554], ["Si", 0.3328, 0.4997, 0.5532], ["Si", 0.5008, 0.8338, 0.5532], ["Si", 0.4997, 0.3332, 0.5531], ["Si", 0.6666, 0.6676, 0.553], ["Si", 0.8337, 0.0003, 0.5539], ["Si", 0.6669, 0.1667, 0.5535], ["Si", 0.8338, 0.5002, 0.5533], ["Si", 1.0, 0.8332, 0.5536], ["Si", 0.9999, 0.3331, 0.5539], ["C", 0.1667, 0.5, 0.539], ["C", 0.3333, 0.8333, 0.539], ["C", 0.1667, 1.0, 0.539], ["C", 0.3333, 0.3333, 0.539], ["C", 0.5, 0.6667, 0.539], ["C", 0.5, 0.1667, 0.539], ["C", 0.6667, 0.5, 0.539], ["C", 0.8333, 0.8333, 0.539], ["C", 0.6667, 1.0, 0.539], ["C", 0.8333, 0.3333, 0.539], ["C", 0.0, 0.6667, 0.539], ["C", 0.0, 0.1667, 0.539], ["Si", 0.1667, 0.5, 0.497], ["Si", 0.3333, 0.8333, 0.497], ["Si", 0.1667, 1.0, 0.497], ["Si", 0.3333, 0.3333, 0.497], ["Si", 0.5, 0.6667, 0.497], ["Si", 0.5, 0.1667, 0.497], ["Si", 0.6667, 0.5, 0.497], ["Si", 0.8333, 0.8333, 0.497], ["Si", 0.6667, 1.0, 0.497], ["Si", 0.8333, 0.3333, 0.497], ["Si", 0.0, 0.6667, 0.497], ["Si", 0.0, 0.1667, 0.497], ["C", 0.1667, 0.6667, 0.483], ["C", 0.3333, 0.0, 0.483], ["C", 0.1667, 0.1667, 0.483], ["C", 0.3333, 0.5, 0.483], ["C", 0.5, 0.8333, 0.483], ["C", 0.5, 0.3333, 0.483], ["C", 0.6667, 0.6667, 0.483], ["C", 0.8333, 0.0, 0.483], ["C", 0.6667, 0.1667, 0.483], ["C", 0.8333, 0.5, 0.483], ["C", 0.0, 0.8333, 0.483], ["C", 0.0, 0.3333, 0.483], ["Si", 0.1667, 0.6667, 0.441], ["Si", 0.3333, 0.0, 0.441], ["Si", 0.1667, 0.1667, 0.441], ["Si", 0.3333, 0.5, 0.441], ["Si", 0.5, 0.8333, 0.441], ["Si", 0.5, 0.3333, 0.441], ["Si", 0.6667, 0.6667, 0.441], ["Si", 0.8333, 0.0, 0.441], ["Si", 0.6667, 0.1667, 0.441], ["Si", 0.8333, 0.5, 0.441], ["Si", 0.0, 0.8333, 0.441], ["Si", 0.0, 0.3333, 0.441], ["C", 1.0, 0.5, 0.4272], ["C", 0.1667, 0.8333, 0.4272], ["C", 0.0, 0.0, 0.4272], ["C", 0.1667, 0.3333, 0.4272], ["C", 0.3333, 0.6667, 0.4272], ["C", 0.3333, 0.1667, 0.4272], ["C", 0.5, 0.5, 0.4272], ["C", 0.6667, 0.8333, 0.4272], ["C", 0.5, 1.0, 0.4272], ["C", 0.6667, 0.3333, 0.4272], ["C", 0.8333, 0.6667, 0.4272], ["C", 0.8333, 0.1667, 0.4272], ["Si", 1.0, 0.5, 0.3851], ["Si", 0.1667, 0.8333, 0.3851], ["Si", 0.0, 0.0, 0.3851], ["Si", 0.1667, 0.3333, 0.3851], ["Si", 0.3333, 0.6667, 0.3851], ["Si", 0.3333, 0.1667, 0.3851], ["Si", 0.5, 0.5, 0.3851], ["Si", 0.6667, 0.8333, 0.3851], ["Si", 0.5, 1.0, 0.3851], ["Si", 0.6667, 0.3333, 0.3851], ["Si", 0.8333, 0.6667, 0.3851], ["Si", 0.8333, 0.1667, 0.3851], ["C", 0.1667, 0.6667, 0.3711], ["C", 0.3333, 0.0, 0.3711], ["C", 0.1667, 0.1667, 0.3711], ["C", 0.3333, 0.5, 0.3711], ["C", 0.5, 0.8333, 0.3711], ["C", 0.5, 0.3333, 0.3711], ["C", 0.6667, 0.6667, 0.3711], ["C", 0.8333, 0.0, 0.3711], ["C", 0.6667, 0.1667, 0.3711], ["C", 0.8333, 0.5, 0.3711], ["C", 0.0, 0.8333, 0.3711], ["C", 0.0, 0.3333, 0.3711], ["H", 0.1667, 0.6667, 0.3473], ["H", 0.3333, 0.0, 0.3473], ["H", 0.1667, 0.1667, 0.3473], ["H", 0.3333, 0.5, 0.3473], ["H", 0.5, 0.8333, 0.3473], ["H", 0.5, 0.3333, 0.3473], ["H", 0.6667, 0.6667, 0.3473], ["H", 0.8333, 0.0, 0.3473], ["H", 0.6667, 0.1667, 0.3473], ["H", 0.8333, 0.5, 0.3473], ["H", 0.0, 0.8333, 0.3473], ["H", 0.0, 0.3333, 0.3473], ["Si", 0.0005, 0.4999, 0.9981], ["Si", 0.1703, 0.8339, 0.9993], ["Si", 0.0003, 0.9996, 0.0011], ["Si", 0.1697, 0.3349, 0.9994], ["Si", 0.3383, 0.6709, 0.9987], ["Si", 0.3353, 0.1677, 0.9987], ["Si", 0.5038, 0.5014, 0.9992], ["Si", 0.6655, 0.8329, 0.9982], ["Si", 0.5041, 0.0049, 0.9993], ["Si", 0.6677, 0.3362, 0.9991], ["Si", 0.8374, 0.6706, 0.9998], ["Si", 0.8356, 0.1686, 0.998], ["C", 0.1678, 0.666, 0.013], ["C", 0.3341, 0.0004, 0.0135], ["C", 0.1666, 0.1667, 0.0139], ["C", 0.3355, 0.5013, 0.0132], ["C", 0.5017, 0.8349, 0.0138], ["C", 0.4999, 0.3335, 0.014], ["C", 0.6684, 0.6677, 0.0135], ["C", 0.8321, 0.9997, 0.013], ["C", 0.6703, 0.1695, 0.0136], ["C", 0.8352, 0.5023, 0.0134], ["C", 0.0033, 0.8345, 0.0142], ["C", 0.0012, 0.3334, 0.0132], ["Si", 0.1672, 0.6668, 0.0552], ["Si", 0.3338, 0.0005, 0.0554], ["Si", 0.1673, 0.1672, 0.0556], ["Si", 0.3341, 0.5006, 0.0553], ["Si", 0.5008, 0.834, 0.0554], ["Si", 0.5003, 0.3337, 0.0555], ["Si", 0.6671, 0.6671, 0.0554], ["Si", 0.8328, 0.0003, 0.0553], ["Si", 0.6681, 0.1677, 0.0553], ["Si", 0.8342, 0.5008, 0.0553], ["Si", 0.0012, 0.8337, 0.0559], ["Si", 0.0004, 0.3336, 0.0552], ["C", 0.1667, 0.5, 0.0698], ["C", 0.3333, 0.8333, 0.0698], ["C", 0.1667, 1.0, 0.0698], ["C", 0.3333, 0.3333, 0.0698], ["C", 0.5, 0.6667, 0.0698], ["C", 0.5, 0.1667, 0.0698], ["C", 0.6667, 0.5, 0.0698], ["C", 0.8333, 0.8333, 0.0698], ["C", 0.6667, 1.0, 0.0698], ["C", 0.8333, 0.3333, 0.0698], ["C", 0.0, 0.6667, 0.0698], ["C", 0.0, 0.1667, 0.0698], ["Si", 0.1667, 0.5, 0.1119], ["Si", 0.3333, 0.8333, 0.1119], ["Si", 0.1667, 1.0, 0.1119], ["Si", 0.3333, 0.3333, 0.1119], ["Si", 0.5, 0.6667, 0.1119], ["Si", 0.5, 0.1667, 0.1119], ["Si", 0.6667, 0.5, 0.1119], ["Si", 0.8333, 0.8333, 0.1119], ["Si", 0.6667, 1.0, 0.1119], ["Si", 0.8333, 0.3333, 0.1119], ["Si", 0.0, 0.6667, 0.1119], ["Si", 0.0, 0.1667, 0.1119], ["C", 0.1667, 0.6667, 0.1259], ["C", 0.3333, 0.0, 0.1259], ["C", 0.1667, 0.1667, 0.1259], ["C", 0.3333, 0.5, 0.1259], ["C", 0.5, 0.8333, 0.1259], ["C", 0.5, 0.3333, 0.1259], ["C", 0.6667, 0.6667, 0.1259], ["C", 0.8333, 0.0, 0.1259], ["C", 0.6667, 0.1667, 0.1259], ["C", 0.8333, 0.5, 0.1259], ["C", 0.0, 0.8333, 0.1259], ["C", 0.0, 0.3333, 0.1259], ["Si", 0.1667, 0.6667, 0.1678], ["Si", 0.3333, 0.0, 0.1678], ["Si", 0.1667, 0.1667, 0.1678], ["Si", 0.3333, 0.5, 0.1678], ["Si", 0.5, 0.8333, 0.1678], ["Si", 0.5, 0.3333, 0.1678], ["Si", 0.6667, 0.6667, 0.1678], ["Si", 0.8333, 0.0, 0.1678], ["Si", 0.6667, 0.1667, 0.1678], ["Si", 0.8333, 0.5, 0.1678], ["Si", 0.0, 0.8333, 0.1678], ["Si", 0.0, 0.3333, 0.1678], ["C", 1.0, 0.5, 0.1817], ["C", 0.1667, 0.8333, 0.1817], ["C", 0.0, 0.0, 0.1817], ["C", 0.1667, 0.3333, 0.1817], ["C", 0.3333, 0.6667, 0.1817], ["C", 0.3333, 0.1667, 0.1817], ["C", 0.5, 0.5, 0.1817], ["C", 0.6667, 0.8333, 0.1817], ["C", 0.5, 1.0, 0.1817], ["C", 0.6667, 0.3333, 0.1817], ["C", 0.8333, 0.6667, 0.1817], ["C", 0.8333, 0.1667, 0.1817], ["Si", 1.0, 0.5, 0.2238], ["Si", 0.1667, 0.8333, 0.2238], ["Si", 0.0, 0.0, 0.2238], ["Si", 0.1667, 0.3333, 0.2238], ["Si", 0.3333, 0.6667, 0.2238], ["Si", 0.3333, 0.1667, 0.2238], ["Si", 0.5, 0.5, 0.2238], ["Si", 0.6667, 0.8333, 0.2238], ["Si", 0.5, 1.0, 0.2238], ["Si", 0.6667, 0.3333, 0.2238], ["Si", 0.8333, 0.6667, 0.2238], ["Si", 0.8333, 0.1667, 0.2238], ["C", 0.1667, 0.6667, 0.2378], ["C", 0.3333, 0.0, 0.2378], ["C", 0.1667, 0.1667, 0.2378], ["C", 0.3333, 0.5, 0.2378], ["C", 0.5, 0.8333, 0.2378], ["C", 0.5, 0.3333, 0.2378], ["C", 0.6667, 0.6667, 0.2378], ["C", 0.8333, 0.0, 0.2378], ["C", 0.6667, 0.1667, 0.2378], ["C", 0.8333, 0.5, 0.2378], ["C", 0.0, 0.8333, 0.2378], ["C", 0.0, 0.3333, 0.2378], ["H", 0.1667, 0.6667, 0.2615], ["H", 0.3333, 0.0, 0.2615], ["H", 0.1667, 0.1667, 0.2615], ["H", 0.3333, 0.5, 0.2615], ["H", 0.5, 0.8333, 0.2615], ["H", 0.5, 0.3333, 0.2615], ["H", 0.6667, 0.6667, 0.2615], ["H", 0.8333, 0.0, 0.2615], ["H", 0.6667, 0.1667, 0.2615], ["H", 0.8333, 0.5, 0.2615], ["H", 0.0, 0.8333, 0.2615], ["H", 0.0, 0.3333, 0.2615], ["O", 0.487, 0.5244, 0.9036], ["Ho", 0.1855, 0.54, 0.6751], ["O", 0.159, 0.2154, 0.728], ["O", 0.671, 0.5801, 0.8457], ["O", 0.1637, 0.3368, 0.6471], ["O", 0.0568, 0.2765, 0.792], ["Ho", 0.3851, 0.3731, 0.7426], ["Ho", 0.9606, 0.2271, 0.7424], ["O", 0.9296, 0.9636, 0.8492], ["O", 0.9777, 0.4609, 0.8988], ["O", 0.497, 0.5017, 0.6438], ["O", 0.2881, 0.5381, 0.7493], ["O", 0.34, 0.6691, 0.6442], ["O", 0.0657, 0.529, 0.8067], ["O", 0.6049, 0.1491, 0.7004], ["O", 0.319, 0.7436, 0.9037], ["O", 0.81, 0.6564, 0.6451], ["Ho", 0.0035, 0.1516, 0.932], ["O", 0.8883, 0.1577, 0.8918], ["Ho", 0.6134, 0.2149, 0.7491], ["O", 0.1743, 0.3333, 0.9625], ["Ho", 0.8599, 0.3164, 0.8044], ["O", 0.8985, 0.7295, 0.9059], ["O", 0.3373, 0.1637, 0.6462], ["O", 0.6729, 0.3873, 0.8977], ["O", 0.3507, 0.7729, 0.7896], ["O", 0.6557, 0.8223, 0.9619], ["Ho", 0.1281, 0.9937, 0.7435], ["O", 0.3539, 0.0066, 0.8499], ["O", 0.8474, 0.6914, 0.9634], ["O", 0.1673, 0.8389, 0.6468], ["Sn", 0.4696, 0.491, 0.8608], ["Ho", 0.6797, 0.6721, 0.9297], ["O", 0.3284, 0.1725, 0.9632], ["O", 0.0148, 0.3438, 0.699], ["Sn", 0.9811, 0.0722, 0.8088], ["O", 0.9492, 0.0073, 0.7668], ["Ho", 0.8197, 0.3225, 0.6783], ["O", 0.9917, 0.9822, 0.6474], ["O", 0.1158, 0.0279, 0.9104], ["O", 0.5247, 0.8375, 0.724], ["Ho", 0.2551, 0.5056, 0.7984], ["Ho", 0.5197, 0.8849, 0.9298], ["O", 0.8492, 0.0451, 0.7058], ["Ho", 0.6553, 0.5897, 0.7971], ["Ho", 0.068, 0.1607, 0.6809], ["O", 0.1719, 0.3539, 0.9073], ["Ho", 0.5729, 0.1998, 0.8666], ["O", 0.0924, 0.7467, 0.8523], ["O", 0.1556, 0.9975, 0.6965], ["O", 0.4079, 0.4078, 0.7949], ["O", 0.2368, 0.7337, 0.7011], ["Ho", 0.1348, 0.9622, 0.8633], ["O", 0.3441, 0.6765, 0.9626], ["O", 0.667, 0.3412, 0.9637], ["Ho", 0.98, 0.7959, 0.6771], ["O", 0.4967, 0.4259, 0.7022], ["Sn", 0.318, 0.7405, 0.7417], ["O", 0.6087, 0.0925, 0.9032], ["O", 0.9951, 0.9919, 0.9643], ["Sn", 0.7597, 0.9809, 0.8673], ["Sn", 0.0432, 0.3483, 0.8707], ["O", 0.6447, 0.7778, 0.7848], ["O", 0.6646, 0.8351, 0.6463], ["O", 0.7835, 0.3533, 0.8452], ["O", 0.4068, 0.283, 0.8546], ["O", 0.6646, 0.3404, 0.6455], ["O", 0.8103, 0.0938, 0.8239], ["Ho", 0.1001, 0.7385, 0.802], ["O", 0.9981, 0.4915, 0.9621], ["O", 0.5103, 0.011, 0.9641], ["O", 0.6374, 0.4487, 0.7575], ["O", 0.1658, 0.8268, 0.9625], ["O", 0.8907, 0.7902, 0.7234], ["Ho", 0.8626, 0.5799, 0.7432], ["O", 0.5795, 0.1657, 0.7989], ["Ho", 0.3504, 0.0176, 0.6753], ["Sn", 0.0278, 0.8525, 0.9384], ["O", 0.1546, 0.7923, 0.754], ["O", 0.1491, 0.0298, 0.8122], ["O", 0.8824, 0.6624, 0.789], ["O", 0.4982, 0.9915, 0.6456], ["O", 0.6906, 0.8532, 0.9028], ["Ho", 0.3318, 0.782, 0.8584], ["O", 0.8196, 0.1595, 0.6475], ["O", 0.9984, 0.497, 0.6468], ["O", 0.3596, 0.5806, 0.8439], ["O", 0.3661, 0.1568, 0.7568], ["Ho", 0.3558, 0.337, 0.9335], ["O", 0.8455, 0.1709, 0.9612], ["O", 0.5077, 0.5038, 0.9628], ["O", 0.8132, 0.521, 0.6945], ["Ho", 0.5877, 0.9464, 0.7991], ["Ho", 0.6402, 0.963, 0.6794], ["Ho", 0.8545, 0.5516, 0.8719], ["O", 0.7301, 0.0781, 0.7618], ["Ho", 0.7633, 0.2934, 0.9287], ["O", 0.5652, 0.9103, 0.8486], ["Sn", 0.6352, 0.4868, 0.6701], ["Ho", 0.7444, 0.8756, 0.742], ["O", 0.8537, 0.3676, 0.754], ["Ho", 0.1737, 0.5489, 0.9309], ["Ho", 0.3838, 0.1873, 0.8069]]}, "definitions": "The barrier for holes is the channel's valence edge less the insulator's, and that for electrons is the insulator's conduction edge less the channel's. By our own rule, the glass's valence edge passes over one filled level for every 20 anions, which in oxides usually puts it 0.2 to 0.7 eV under the highest, and with nitrogen can put it further. Its conduction edge passes over up to as many empty levels that are spread over fewer than ten atoms.", "notes_on_the_results": {"why_null": "Most of this design's stacks have no gap, so charge can cross their interfaces and pin the line-up. The mean barriers are left null, as are those of each stack with no gap."}, "run_times": ["r²SCAN and HSE06 on the channel's crystal in our DFT code (8 atoms): 8 s on 16 vCPUs (Intel Xeon).", "melt, quench and vibrations of the glass with PET-MAD, 6 runs (104 atoms): 1,401 to 1,928 s each on 4 vCPUs (AMD EPYC).", "r²SCAN relaxation of the glass in our DFT code, 6 runs (104 atoms): 164 to 677 s each on 16 vCPUs (AMD EPYC, Intel Xeon).", "levels of the glass in our DFT code, once with HSE06 and twice with dielectric-dependent PBE0, 6 runs (104 atoms): 376 to 603 s each on 16 vCPUs (Intel Xeon).", "melt and quench of the insulator on the channel with PET-MAD, 10 runs (271 atoms): 917 to 2,056 s each on 16 vCPUs (AMD EPYC).", "r²SCAN relaxation of the stack in our DFT code, 10 runs (367 atoms): 261 to 709 s each on 16 vCPUs (AMD EPYC, Intel Xeon)."]}